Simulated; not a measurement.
{"formula": "CaBi2TiO6", "space_group": "R3", "property": "second-order optical susceptibility", "method": {"name": "r²SCAN perturbation theory to third order, for the electrons at low frequency with the ions held", "program": "The DFT code, with our own scripts for the figures over directions", "known_error": "In our tests on 17 crystals with gaps over 1.5 eV in r²SCAN, a main entry was typically 15% from the one measured with infrared light and at worst 3 times it, in NaNO₂, and small entries were far rougher."}, "notes": ["The response has local fields but no excitons, and keeps r²SCAN's own gap, which is about 3.4 eV on its k-mesh, though a mesh can miss the band edges.", "d is half of χ⁽²⁾, in Voigt's notation with x along a and z along c. Symmetry, and Kleinman's at low frequency, gives the entries that aren't listed, and all change sign in the inverted crystal.", "A powder's d is Kurtz and Perry's root mean square over orientations, which ignores phase matching. The largest d is a size, without its sign.", "Where a cation has a lone pair, as Pb, Bi and Sn can, r²SCAN can greatly overstate the polar distortion, as it did in PbTiO₃ and Sn₂P₂S₆.", "The tests that give the known error had no compound of Bi.", "The values leave out spin–orbit coupling.", "The remaining notes are on the crystal's structure and ground state.", "With spin–orbit coupling a gap in r²SCAN is usually too narrow, so it needn't be nearer the real one than the gap without."], "structure": {"cell": {"a": 5.793, "c": 14.543}, "sites": [["Ca", "3a", 0, 0, 0], ["Bi", "3a", 0, 0, 0.2214], ["Bi", "3a", 0, 0, 0.7144], ["Ti", "3a", 0, 0, 0.5031], ["O", "9b", 0.031, 0.7545, 0.6047], ["O", "9b", 0.0951, 0.3396, 0.1125]], "relaxed_in": "r²SCAN", "starting_structure": "a calculated one from the Alexandria database"}, "values": {"powder_d_pm_per_V": 9.15, "largest_d_with_pump_and_harmonic_polarised_alike_pm_per_V": 12.0, "light_polarised_for_that_d": "at θ = 49° from z and φ = 17° from x", "d_pm_per_V": {"d33": 10.3, "d31": 6.09, "d22": -4.14, "d11": 3.29}, "refractive_indices_for_light_polarised": {"across c": 2.409, "along c": 2.276}, "miller_ratio_pm_per_V": 0.094}, "ground_state": {"method": "r²SCAN", "program": "dft", "energy_above_hull_meV_per_atom": 64, "magnetic_order": "none"}, "notes_on_the_results": {"notes": ["Miller's ratio is the powder's d over the cube of the mean linear susceptibility. The run bounds its own numerical error at 0.08 pm/V in an entry of d.", "The remaining notes are on the crystal's structure and ground state.", "Without spin–orbit coupling, a wide gap in r²SCAN of an oxide of Bi is typically within about 10% of the measured edge of absorption."]}, "run_times": {"this_property": ["r²SCAN DFPT Raman tensors and χ⁽²⁾ with their ground state (10 atoms, 3×3×3 k-mesh, 5×5×5 k-mesh for the density and further k-points of its own for the field's response): 34 s on 16 vCPUs (Intel Xeon)."]}}